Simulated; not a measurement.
{"formula": "AgRuCl6", "space_group": "R-3", "property": "refractive index and optical absorption", "method": {"name": "r²SCAN by independent particles, moved to HSE06's gap, without excitons, local fields, phonons or spin–orbit coupling", "program": "dft", "known_error": "We have no test on magnets, and in our tests on 54 other crystals with direct gaps over 1.2 eV, it missed the refractive index measured below the gap by 3% on average."}, "notes": ["The onsets share the error of HSE06's gap. In our one test on a magnet of a 4d or 5d metal HSE06's gap was about 2 eV wider than the measured one, and in 44 magnetic insulators of 3d metals it missed by 0.7 eV on average.", "The remaining notes are on the crystal's structure and ground state.", "r²SCAN can choose the wrong magnetic order, or give one to a crystal that really has none."], "caution": "Some of these results are doubtful; see the notes after them.", "values": {"refractive_index_at_long_wavelengths": 3.21, "electronic_permittivity": 10.3, "refractive_index_at_589_nm": 2.07, "refractive_index_at_589_nm_by_polarisation": {"across c": 2.08, "along c": 2.06}, "birefringence_at_long_wavelengths": 0.268, "birefringence_at_589_nm": 0.499, "abbe_number": null, "onset_of_direct_absorption_at_1_per_μm_eV": 1.06, "onset_above_band_gap_eV": 0.03, "onset_of_direct_absorption_at_10_per_μm_eV": 1.19, "direct_absorption_at_589_nm_per_μm": 25, "efficiency_of_an_ideal_solar_cell_0.5_μm_thick_by_direct_absorption_percent": 30.8}, "structure": {"cell": {"a": 6.156, "c": 17.001}, "sites": [["Ag", "3a", 0, 0, 0], ["Ru", "3b", 0, 0, 0.5], ["Cl", "18f", 0.0167, 0.316, 0.4219]], "relaxed_in": "r²SCAN", "starting_structure": "a calculated one, made by putting other elements into a structure from the Materials Project or the Crystallography Open Database and relaxing it with the learned potential PET-OMat"}, "ground_state": {"method": "r²SCAN", "program": "dft", "energy_above_hull_meV_per_atom": 0, "magnetic_order": "antiferromagnetic"}, "notes_on_the_results": {"notes": ["Every transition is moved up by 0.60 eV, which makes the least direct gap 1.03 eV, as in HSE06. That is also its band gap.", "The transition across r²SCAN's least direct gap is forbidden or nearly so: its Kane energy 2|p|²/m is under 0.01 eV. No transition at that point up to 3.0 eV higher has a mean Kane energy of 1 eV.", "Some polarisation reaches 1 per μm at 1.03 eV, and at 1.14 eV all of them do, a spread of 0.11 eV. By axis, it is first reached at 1.05 eV across c and 1.06 eV along c.", "Up to 8 eV, the mean ε₂, smoothed by 0.1 eV, has 5 peaks, of which the lowest in energy and the most prominent are 20 at 1.4 eV, 5.4 at 3.0 eV, 4.4 at 4.8 eV and 3.5 at 6.8 eV.", "Light of 589 nm lies above the direct gap, so the index there is the real part of a complex one, which we haven't tested and which can change fast with the wavelength. The mean index doesn't rise from 656 nm to 486, where it is 2.41 and 1.94, so it has no Abbe number.", "Sunlight (AM1.5G) offers 46.8 mA/cm² above the band gap of 1.03 eV, of which a film 500 nm thick on a mirror, with no reflection at its front, absorbs 45.6. With only the radiative loss of a perfect absorber with that gap, a film's efficiency would be 30.8%. That is as uncertain as the absorption near the edge.", "The shift exceeds the gap that it corrects, so the strength of the absorption near the edge is uncertain. Where that absorption is strong, the index is uncertain too, even at long wavelengths. In a magnet one shift for all transitions is crude, and those within an ion's own shell, which colour many such crystals, are missing.", "The order of its spins splits polarisations that the given structure makes alike, so the spread of the onsets is unsure, and the birefringence may owe something to that order.", "The remaining notes are on the crystal's structure and ground state.", "The crystal's relaxation began in space group P-1 with 8 atoms in the primitive cell, and ended within 0.03 Å of the higher symmetry of space group R-3.", "Without a U, the gap in r²SCAN of a compound with moments on an open d shell can be several times too narrow.", "The ground state leaves out spin–orbit coupling, which is strong on Ru, and can change or remove the moments, and with them the order and any gap."]}, "run_times": {"this_property": ["HSE06 single point with band energies (16 atoms, 18 k-points, bands at 8 k-points, spin-polarised): 1.7 min on 16 vCPUs (Intel Xeon).", "r²SCAN single point with independent-particle optics (16 atoms, 108 k-points, 156 bands, k·p interpolation between the k-points, spin-polarised): 2.3 min on 16 vCPUs (Intel Xeon).", "r²SCAN single point with independent-particle optics (16 atoms, 108 k-points, 1 k-point for the optics, 31 empty bands, spin-polarised): 1.8 min on 16 vCPUs (Intel Xeon).", "Together these used 93 vCPU-minutes."]}}